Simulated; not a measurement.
{"formula": "Sc2RuAl3", "space_group": "P6_3/mmc", "property": "pair of antisites", "of": {"defect": "Al and Ru on each other's sites", "charge": 0}, "method": {"name": "r²SCAN supercell, relaxed in a fixed cell", "program": "dft", "known_error": "It wasn't checked against measurement; in our tests larger cells changed it by up to 0.52 eV, and may change it by more where the two atoms aren't neighbours or leave their sites."}, "notes": ["Two nearby atoms of unlike elements, from among Al, Ru and Sc, were exchanged in a ferromagnetic supercell of 48 atoms that repeats every 10.0 Å, and all atoms were relaxed in the fixed cell."], "caution": "Some of these results are doubtful; see the notes after them.", "values": {"energy_to_exchange_two_nearby_atoms_eV": 0.59}, "structure": {"cell": {"a": 5.281, "c": 8.528}, "sites": [["Sc", "4f", "1/3", "2/3", 0.0546], ["Ru", "2a", 0, 0, 0], ["Al", "6h", 0.8353, 0.6706, 0.25]], "relaxed_in": "r²SCAN", "starting_structure": "a calculated one from the Materials Project"}, "ground_state": {"method": "r²SCAN", "program": "dft", "energy_above_hull_meV_per_atom": 0, "magnetic_order": "ferromagnetic", "kind_of_order_is_decided_in_this_method": false}, "notes_on_the_results": {"notes": ["The cheapest pair is Al–Ru (2.61 Å), whose exchange takes 0.59 eV.", "The mean distance to the atoms that were nearest to each site goes from 2.63 to 2.62 Å with Ru on Al's site (5 Al and 1 Ru, which end at 2.55 to 2.79 Å) and from 2.61 to 2.67 Å with Al on Ru's site (1 Ru and 5 Al, which end at 2.55 to 2.72 Å).", "It changes the crystal's net moment by −3.28 μB. The supercell loses most of its net moment, so a lone defect's effect on the moment may be very different.", "A learned potential (PET-OMat) gave DFT its first guess, and found no other low minimum by pushing the atoms around this pair, leaving aside any in which it goes back. Further pairs were relaxed only with that potential, which puts Al–Sc (3.02 Å), Al–Sc (3.12 Å) and Ru–Sc (3.08 Å) higher, though it can misrank them.", "The remaining notes are on the crystal's structure and ground state.", "The magnetic order is undecided, since the lowest states are too close to rank with confidence. DFT often gives a metal weak moments that the real one lacks, so this one's may not be real."]}, "run_times": {"this_property": ["The learned potential PET-OMat, relaxations of a supercell with an antisite pair (48 atoms, 4 defect positions): 23 s on 16 vCPUs (AMD EPYC).", "r²SCAN relaxation in a fixed cell, 3 runs (48 atoms, 3×3×3 k-mesh, spin-polarised): from 86 s (4 steps) to 2.9 min (5 steps) on 16 vCPUs (AMD EPYC), summing to 6.6 min.", "r²SCAN single point, 6 runs: from 43 s (12 atoms, 864 k-points, spin-polarised) to 2.4 min (48 atoms, 3×3×3 k-mesh, spin-polarised) on 16 vCPUs, summing to 9.7 min.", "r²SCAN single point (12 atoms, 108 k-points, spin-polarised): 23 s on 4 vCPUs (AMD EPYC).", "Together these used 4.5 vCPU-hours.", "Its runs, timed or not, include those on the perfect crystal."]}}